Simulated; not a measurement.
{"fragment": "HCO", "formula": "CHO", "face": "η₂-CuAl(001)", "about": "Part of a network of reactions for the thermal atomic layer deposition of CuAl on itself. The slab was cut from the crystal at rev-vdW-DF2's lattice (a = 12.064, b = 4.085, c = 6.914 Å), and is 11.3 Å thick, with its lowest 70% of atoms held and Al and Cu outermost. That cell is monoclinic, with β = 124.9°. In rev-vdW-DF2 it had the lowest surface energy of 43 endings of 6 low-index faces that aren't polar, each in its smallest cell, at chemical potentials midway between those of the film's equilibria with its two neighbouring solids. In rev-vdW-DF2's tests of this slab with Cl, CO and an adatom, a finer k-mesh than the energies' moved an energy of adsorption by up to 0.02 eV (1.6%), a wider cell (where the site was the same) by 0.01 eV (1.1%), and more held layers by 0.05 eV (3.6%), where the percentages are of those energies' mean size. The film is taken to be this form of the crystal, though it may grow in another, or be amorphous.", "method": "Plane-wave PAW DFT. rev-vdW-DF2 made the structures and vibrations, from starts that learned potentials proposed, and r²SCAN+rVV10, optB88-vdW and RPBE are single points on those structures. optB88-vdW is close kin to rev-vdW-DF2, so their agreement shows little, and RPBE has no dispersion, so it binds large fragments too weakly. A star marks what is adsorbed. Each fragment is alone in its cell on a clean face, where a film that grows is crowded and rough. Energies are electronic, with no zero-point energy unless they say so. The slab is Al60Cu55, with its lowest 80 atoms held, in a cell of 1.23 nm² by 27.5 Å, with a dipole correction. Its k-mesh is 2×2 shifted for structures and 3×3 shifted for energies, which are extrapolated from a Gaussian smearing of 0.2 eV. Each energy had a search for lower electronic states. rev-vdW-DF2's also tested for a magnet, and the other methods have spin only where it found one. Free molecules and solids were relaxed in rev-vdW-DF2 too, in cells and meshes of their own, and each method has one cutoff for them and the slab. Atoms count as bonded within 1.22 times the sum of their covalent radii plus 0.1 Å, and hollows of different stacking aren't told apart. Wavenumbers are with the slab held still, so by the reduced mass the stretch of a bond to one of its atoms is too low, by up to about half where that atom is much the lighter.", "search": "The learned potential PET-MAD relaxed 40 starts, which were made by docking it at random sites. It then tried 16 changes to the lowest. Another learned potential relaxed 96 more starts. DFT relaxed 5 of the proposed structures.", "known_errors": ["Against 9 binding energies of H, O and small molecules on Ru, Rh and Ir, derived from measurements, the mean absolute error was 0.33 eV (29% of the mean size) in rev-vdW-DF2, 0.49 (43%) in r²SCAN+rVV10, 0.33 (29%) in optB88-vdW and 0.29 (25%) in RPBE. In rev-vdW-DF2, all of them were too strong. RPBE's error is mostly that of NH₃ and two alkanes, which it binds too weakly or not at all. In rev-vdW-DF2, 7 differences between them of over 0.2 eV (0.61 on average) were 25% off, and 100% had the right sign. So rev-vdW-DF2 missed our pass mark (0.2 eV and 25%, with differences under 50% off and 85% right in sign). Trends between faces are barely tested. No measured case had a halogen, a precursor or a large ligand, or was on Mo or a compound.", "A random 75 early fragments were searched again, about three times as hard and from another seed. In rev-vdW-DF2 that found a state over 0.1 eV lower (3% of a mean formation energy) in 6 of them, by at most 0.8 eV. The larger ones among them had had about 50 to 65 starts on PET-MAD, where later ones have 112."], "first_starts_that_became_something_else_on_PET-MAD": {"CO* + H*": 3}, "formation_energy_eV": {"reaction": "CH4(g) + H2O(g) → HCO* + 2.5 H2(g)", "rev-vdW-DF2": 1.05, "r²SCAN+rVV10": 1.3, "optB88-vdW": 0.87, "RPBE": 1.59, "range": "0.72 eV, 60% of their mean size (0.43 eV without RPBE)", "signs": "agree"}, "in_rev-vdW-DF2": {"bonded": "C to 1 Al; O to 1 Al", "bonds_to_the_slab_Å": {"C1–Al(s)": [2.01], "O3–Al(s)": [1.87]}, "own_bonds_Å": {"C1–H2": 1.11, "C1–O3": 1.29}, "bader_charge_e": -1.14, "bader_charges_e": {"C1": 0.13, "H2": 0.03, "O3": -1.3}, "work_function_eV": {"clean": 4.09, "with_it": 4.16}, "largest_move_of_a_slab_atom_Å": 0.41, "poses_and_their_eV_above_it_on_the_structures_mesh": [["C to 1 Al; O to 1 Al", 0.0], ["C to 2 Al and 1 Cu; O to 2 Al", 0.06], ["C to 2 Al; O to 1 Al", 0.2], ["C to 2 Al and 1 Cu; O to 1 Al and 1 Cu", 0.66]], "structure_Å": "C1 0.00 0.00 1.79; H2 -0.22 -0.38 2.81; O3 1.16 0.56 1.73; Al(s) -1.21 -0.32 0.22; Al(s) 1.95 1.17 0.15"}, "run_times": ["a search for a fragment's poses with the learned potential PET-MAD (118 atoms): 197 s on 16 vCPUs (AMD EPYC).", "relaxations with a learned potential, and not DFT (118 atoms): 7 s on one shared H100.", "rev-vdW-DF2 relaxation of a slab, 6 runs (115 to 118 atoms): 109 to 249 s each on 16 vCPUs (AMD EPYC, Intel Xeon).", "rev-vdW-DF2 single point on a slab, with a search for lower electronic states, 4 runs (115 to 118 atoms): 61 to 696 s each on 16 vCPUs (AMD EPYC, Intel Xeon).", "r²SCAN+rVV10 single point on a slab, with a search for lower electronic states, 2 runs (115 to 118 atoms): 171 to 221 s each on 16 vCPUs (AMD EPYC).", "optB88-vdW single point on a slab, with a search for lower electronic states, 2 runs (115 to 118 atoms): 87 to 266 s each on 16 vCPUs (Intel Xeon).", "RPBE single point on a slab, with a search for lower electronic states, 2 runs (115 to 118 atoms): 43 to 85 s each on 16 vCPUs (AMD EPYC, Intel Xeon).", "rev-vdW-DF2 force constants of an adsorbate by finite differences in the DFT code (118 atoms): 818 s on 16 vCPUs (Intel Xeon)."]}